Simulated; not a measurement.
{"formula": "Ba3Sr4Ca", "space_group": "Immm", "property": "Bader charges", "method": {"name": "r²SCAN, with Bader's analysis of the density", "program": "our DFT code", "known_error": "In our tests on over 100 crystals, our DFT code's and VASP's mean charges of an element differed by 0.01 e in the median, and by about 0.3 e at most, in perchlorates, where our DFT code's match a calculation with all the electrons."}, "notes": ["Sites are numbered by element in the order of the structure's list, and are given only where an element's atoms differ by 0.05 e or more.", "A Bader charge is not an oxidation state: in a salt it's usually smaller, and in an alloy it also counts how the atoms share the space.", "Our own script averages the atoms' charges, and gives any maximum of the density on a bond between two like atoms of a non-metal or metalloid to those atoms.", "Electrons between the atoms, as in an electride, count as an atom's unless the density has a maximum there."], "caution": "The crystal's structure or ground state is in some doubt; see the notes after the results.", "structure": {"cell": {"a": 4.121, "b": 8.077, "c": 28.607}, "sites": [["Ba", "2a", 0, 0, 0], ["Ba", "4j", 0.5, 0, 0.2577], ["Sr", "8l", 0, 0.2488, 0.3773], ["Ca", "2c", 0.5, 0.5, 0]], "relaxed_in": "r²SCAN", "starting_structure": "a calculated one from the Alexandria database"}, "values": {"mean_charges_e": {"Ba": 0.4, "Sr": -0.16, "Ca": -0.57}, "charges_of_unlike_sites_e": {"Ba1": 0.59, "Ba2": 0.31}, "mean_basin_volumes_Å3": {"Ba": 53.0, "Sr": 62.3, "Ca": 67.8}}, "ground_state": {"method": "r²SCAN", "program": "our DFT code", "energy_above_hull_meV_per_atom": 80, "magnetic_order": "antiferromagnetic"}, "notes_on_the_results": {"notes": ["The remaining notes are on the crystal's structure and ground state.", "Another structure of this formula, one from Alexandria in space group C2/m, lies 64 meV per atom below the crystal.", "DFT often gives a metal weak moments that the real one lacks, so this one's may not be real."]}, "run_times": {"this_property": ["Our DFT code, r²SCAN single point with Bader charges (16 atoms, 100 k-points, spin-polarised): 12 min on 16 vCPUs (Intel Xeon)."]}}